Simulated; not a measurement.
{"formula": "GaTiVO6", "space_group": "P4_2nm", "property": "band gap", "method": {"name": "HSE06, without phonons or spin–orbit coupling, but for the values that name the coupling", "program": "dft", "known_error": "In our tests on 25 oxides of early transition metals to which it gave 2 to 4 eV, HSE06 missed the measured gap, mostly an edge of absorption, by 0.4 eV on average, and was usually too wide."}, "values": {"band_gap_eV": 2.41, "gap_type": "direct", "valence_top_at": "Γ", "conduction_bottom_at": "Γ", "least_direct_gap_eV": 2.41, "band_gap_with_spin_orbit_eV": 2.41}, "structure": {"cell": {"a": 4.55, "c": 8.7}, "sites": [["Ga", "2a", 0, 0, 0], ["Ti", "2a", 0, 0, 0.3289], ["V", "2a", 0, 0, 0.6629], ["O", "4c", 0.1918, 0.1918, 0.5131], ["O", "4c", 0.1948, 0.1948, 0.8301], ["O", "4c", 0.2033, 0.2033, 0.1718]], "relaxed_in": "r²SCAN", "starting_structure": "a calculated one from the Alexandria database"}, "ground_state": {"method": "r²SCAN", "program": "dft", "energy_above_hull_meV_per_atom": 78, "band_gap_eV": 1.31, "magnetic_order": "none"}, "notes_on_the_results": {"notes": ["Spin–orbit coupling doesn't change the gap in r²SCAN on this structure, and so is taken not to change HSE06's."]}, "run_times": {"this_property": ["HSE06 single point with band energies (18 atoms, 108 k-points, bands at 4 k-points): 32 s on 16 vCPUs (AMD EPYC).", "r²SCAN+SOC single point with band energies (18 atoms, 75 k-points, with a search for the band edges over many further k-points): 34 s on 16 vCPUs (AMD EPYC).", "Together these used 18 vCPU-minutes.", "Of these, the runs added for a study of the band edges with spin–orbit coupling (methods run: r²SCAN+SOC) used 9.1 vCPU-minutes.", "A calculation may also rest on runs that weren't added for it."]}}